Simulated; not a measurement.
{"formula": "La2Bi4O9", "space_group": "P-3c1", "property": "electric field gradients and quadrupole couplings", "method": {"name": "r²SCAN", "program": "dft", "known_error": "In our tests on 74 crystals, 83 quadrupole couplings of various elements lay typically 10% from the measured ones, and within 25% four times in five, though small ones can be far off."}, "notes": ["The gradients are for atoms at rest. Vzz is the tensor's principal value of largest size. A coupling is the size of eQVzz/h, for the isotope's tabulated quadrupole moment Q (Stone, IAEA, INDC(NDS)-0833, 2021, and for Bi arXiv:2503.19488). A site's number counts its element's sites in the structure's order. The gradients are calculated with harder PAW data than usual, which can change the gradients at elements other than Bi by about a tenth.", "Spin–orbit coupling is left out, which can move the gradients at and beside Bi. In our tests it moved some heavy elements' by next to nothing, and Bi's in Bi₂Se₃ by over half.", "The remaining notes are on the crystal's structure and ground state.", "With spin–orbit coupling a gap in r²SCAN is usually too narrow, so it needn't be nearer the real one than the gap without."], "caution": "The crystal's structure or ground state is in some doubt; see the notes after the results.", "values": {"sites": {"La": {"Vzz_1e21_V_per_m2": 12.3, "asymmetry": 0.0, "isotope": "139La", "quadrupole_coupling_size_MHz": 61.2, "highest_NQR_line_MHz": 13.1}, "Bi1": {"Vzz_1e21_V_per_m2": -49.5, "asymmetry": 0.0, "Vzz_axis": "along c", "isotope": "209Bi", "quadrupole_coupling_size_MHz": 505, "highest_NQR_line_MHz": 84.2}, "Bi2": {"Vzz_1e21_V_per_m2": -5.77, "asymmetry": 0.0, "Vzz_axis": "along c", "isotope": "209Bi", "quadrupole_coupling_size_MHz": 58.9, "highest_NQR_line_MHz": 9.82}, "O1": {"Vzz_1e21_V_per_m2": -3.04, "asymmetry": 0.71, "isotope": "17O", "quadrupole_coupling_size_MHz": 1.88, "highest_NQR_line_MHz": 0.523}, "O2": {"Vzz_1e21_V_per_m2": -4.65, "asymmetry": 0.56, "isotope": "17O", "quadrupole_coupling_size_MHz": 2.88, "highest_NQR_line_MHz": 0.818}}}, "structure": {"cell": {"a": 6.259, "c": 14.813}, "sites": [["La", "4c", 0, 0, 0.1339], ["Bi", "4d", "1/3", "2/3", 0.0263], ["Bi", "4d", "1/3", "2/3", 0.3062], ["O", "6f", 0.2822, 0, 0.25], ["O", "12g", 0.0901, 0.3944, 0.9251]], "relaxed_in": "r²SCAN", "starting_structure": "a calculated one from the Alexandria database"}, "ground_state": {"method": "r²SCAN", "program": "dft", "energy_above_hull_meV_per_atom": 111, "magnetic_order": "none"}, "notes_on_the_results": {"notes": ["By Löwdin's projections, Bi1's p orbital along the axis of Vzz holds 0.67 electrons, and the two across it 0.54 each on average; Bi2's p orbital along the axis of Vzz holds 0.56 electrons, and the two across it 0.54 each on average. These counts move charge from anions to cations, so they compare only between sites with like neighbours, and to about 0.03 electron. In our tests an imbalance of under 0.2 electron followed the gradient poorly.", "The remaining notes are on the crystal's structure and ground state.", "Another structure of this formula, one from the Materials Project in space group C2, lies 53 meV per atom below the crystal.", "The ground state's band edges weren't searched for again with spin–orbit coupling, so its gap with that may be too wide.", "Without spin–orbit coupling, a wide gap in r²SCAN of an oxide of Bi is typically within about 10% of the measured edge of absorption."]}, "run_times": {"this_property": ["r²SCAN single point with electric field gradients (30 atoms, 72 k-points, 800 eV cutoff): 97 s on 4 vCPUs (AMD EPYC).", "r²SCAN single point (30 atoms, 72 k-points): 44 s on 4 vCPUs (AMD EPYC).", "Together these used 9.4 vCPU-minutes."]}}